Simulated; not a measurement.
{"material": "amorphous SiO₂/largely crystalline HfO₂ with an oxide layer of 75% Sc and 25% P", "family": "dipole layers between amorphous silica and largely crystalline hafnia", "design": {"dopant": "P", "codopant": "Sc", "share": 75}, "added_cations_1e14_per_cm2": {"P": 1.81, "Sc": 5.44}, "method": "Learned potentials made this structure. NEP89 quenched the two films, and PET-MAD relaxed them, and then, with every mass set to 25 u, melted the middle of the stack at 5000 K, held it at 3200 K for 4.5 ps, cooled it to 1400 K in 9 ps and then to 100 K, and relaxed it. r²SCAN at 500 eV (PAW, Γ point, dipole correction) then relaxed it for up to 12 steps, towards 0.12 eV/Å. Atoms tagged 0 stayed where the potentials put them, and those tagged 2 moved as one body. The undoped stacks' and crystalline oxides' values were calculated beforehand in the DFT code, with the same PAW files. A threshold shift is the vacuum step of a blank, which is the same stack with a layer of HfO₂, less this stack's. In trials with P alone, no chain of bonds joined the silica to the hafnia in 3 of 16 cells. The shift of such a cell is that of two separate faces with the oxide between them, and not of a bonded gate stack.", "check_against_measurements": "This method missed its check: for six elements, differences between mean shifts were 0.32 V off, where 0.25 was allowed and predicting no change gives 0.44. That supports a large change's direction, and not its size. The other quantities are unchecked. No measured shift was compared for P. Measured with Sc alone, in other stacks: −0.05 V for a whole film of its oxide, with fixed charge taken out (Adachi et al., ECS Transactions 11(4), 157, 2007).", "limits": "There is no silicon channel, gate metal or fixed charge, and the layer was put at the interface by hand. The potentials have no explicit long-range electrostatics. PET-MAD's energies favour large dipoles more than r²SCAN's do, so it probably exaggerates differences between layers. The slab's free faces can set its gap. The melt's height is fixed by an assumed volume for each oxide, which the added thickness mostly repeats.", "note": "This is one small glass. Its step scatters from glass to glass by 0.6 to 1.2 V, depending on the layer, so only the mean of many is a prediction. A state's shares are as the DFT code divides it among the atoms, and another division would give other shares.", "zero_of_the_shifts": "The blank only adds HfO₂ to HfO₂, which should shift nothing, yet its vacuum step lies 0.26 ± 0.05 V from that of the stack with no layer, for an unknown cause. So the zero of these shifts is unsure by about that much, and those from the blank were mostly more negative than the measured ones. This layer's mean shift is negative from the blank and positive from the stack with no layer, so the calculation doesn't show which way it moves a threshold.", "threshold_shift_of_all_cells_V": {"mean": -0.219, "standard_error": 0.077, "cells": 128, "mean_from_the_stack_with_no_layer": 0.046}, "r2SCAN": {"vacuum_step_hafnia_less_silica_eV": -2.027, "slab_gap_eV": 4.317, "highest_filled_state_shares": {"Si": 0.01, "O": 0.94, "Hf": 0.03, "Sc": 0.02, "P": 0.0}, "lowest_empty_state_shares": {"Si": 0.0, "O": 0.22, "Hf": 0.1, "Sc": 0.68, "P": 0.0}, "threshold_shift_V": 0.422, "largest_force_left_eV_per_angstrom": 0.079, "dopants": {"P": {"effective_coordination_number": 3.99, "oxygen_bond_angstrom": 1.539, "share_of_its_oxygens_on_Si": 0.12, "share_of_its_oxygens_on_Hf": 0.5}, "Sc": {"effective_coordination_number": 4.77, "oxygen_bond_angstrom": 2.058, "share_of_its_oxygens_on_Si": 0.42, "share_of_its_oxygens_on_Hf": 0.67}}, "Si_O_Si_bridges": 41, "oxygens_on_one_Si": 14, "O_O_bonds": 0}, "structure_from_the_learned_potentials": {"cell_angstrom": [10.5, 10.5, 29.0], "elements": "Si Si O O Si O O Si O Si Si Si O O O O Si Si O O O O Si O O O O O Si O Si O O O O O Si O Si O Si O O O O O O O O O Si O Si Si Si Si O Si O O O O O Si Si O O O O O O Si O Hf O Hf O O O O O O O O O Hf O Hf Hf O O O O O O Hf Hf O Hf Hf O O O O O O Hf Hf O Hf Hf Hf O O Hf O Hf O O Hf O Hf O O Hf Hf O Hf O O O O O O Hf O O O O Hf O Hf O O Sc O O O P Sc O O O O Sc Sc P O Sc O Sc O O O O O", "tags": "0110000100011010001011010101101001010110101110000001011100011110110101012221211111212112122112121111211222211121222122222222121122211122112211111111111111111111111111", "positions_angstrom": [[4.136, 7.156, 6.225], [8.332, 0.284, 11.746], [7.744, 1.507, 10.788], [8.192, 3.64, 8.543], [0.783, 10.255, 5.877], [3.46, 0.611, 8.909], [5.888, 6.121, 8.444], [4.019, 6.158, 11.376], [10.328, 5.417, 7.822], [1.398, 2.364, 6.37], [1.23, 7.497, 5.796], [6.726, 8.331, 12.63], [9.068, 9.623, 10.857], [1.045, 3.868, 5.946], [2.652, 2.682, 10.028], [9.166, 0.664, 8.742], [3.33, 0.616, 7.302], [4.938, 7.411, 8.84], [7.168, 9.912, 12.585], [4.761, 0.127, 6.762], [4.028, 0.019, 14.125], [9.622, 0.01, 16.225], [5.347, 4.935, 7.421], [3.321, 0.686, 11.669], [4.253, 4.158, 8.331], [6.547, 0.312, 16.484], [7.31, 9.97, 6.978], [1.345, 6.672, 9.802], [9.135, 8.008, 10.862], [4.71, 5.647, 6.106], [8.284, 2.966, 10.114], [0.608, 2.029, 7.751], [0.932, 1.259, 5.241], [1.061, 0.708, 10.016], [3.703, 7.352, 7.784], [3.26, 5.002, 10.581], [5.804, 9.42, 7.046], [5.198, 3.228, 10.506], [1.45, 2.902, 15.232], [8.168, 1.87, 6.596], [10.475, 1.549, 9.172], [9.794, 10.191, 6.473], [9.354, 0.836, 12.847], [5.737, 3.037, 13.01], [2.726, 6.835, 12.173], [0.265, 6.257, 5.353], [1.03, 7.616, 7.425], [5.348, 8.243, 5.978], [2.071, 10.156, 6.895], [5.714, 8.797, 8.55], [7.937, 3.423, 6.97], [9.908, 2.744, 10.129], [8.584, 0.428, 7.22], [2.631, 1.07, 10.225], [3.835, 3.732, 9.808], [1.449, 7.466, 11.222], [6.418, 3.913, 6.793], [10.377, 4.962, 6.26], [2.784, 7.264, 5.368], [4.453, 7.328, 10.342], [2.01, 8.969, 11.165], [10.402, 7.46, 11.777], [7.553, 4.037, 11.126], [0.256, 6.779, 8.59], [6.554, 1.899, 15.987], [7.691, 7.563, 11.536], [2.973, 2.084, 6.672], [9.439, 7.458, 9.336], [0.846, 8.879, 5.026], [2.973, 0.326, 17.012], [8.918, 4.305, 6.015], [6.018, 3.943, 11.729], [3.58, 0.339, 23.91], [10.2, 7.336, 22.447], [6.066, 2.087, 22.147], [9.024, 2.046, 19.648], [6.064, 5.586, 22.154], [9.605, 3.005, 17.8], [5.343, 5.977, 15.462], [4.726, 3.949, 20.365], [4.686, 5.518, 18.142], [4.828, 7.291, 20.215], [0.815, 9.085, 22.154], [5.046, 1.907, 15.428], [0.813, 5.587, 22.16], [0.82, 7.474, 18.607], [7.412, 8.512, 18.997], [2.287, 2.088, 23.539], [4.505, 10.256, 16.111], [8.829, 3.836, 23.915], [8.79, 2.092, 21.951], [1.401, 8.432, 16.531], [2.244, 3.944, 19.843], [3.542, 2.094, 21.955], [7.582, 3.473, 19.87], [10.2, 3.837, 22.444], [0.896, 3.939, 18.334], [9.89, 7.28, 20.244], [8.848, 5.427, 19.824], [5.977, 7.383, 18.418], [6.065, 9.086, 22.151], [7.178, 5.703, 18.762], [10.128, 3.859, 20.239], [3.541, 9.085, 21.958], [3.578, 3.836, 23.913], [8.787, 5.586, 21.958], [2.286, 5.585, 23.543], [3.292, 2.12, 19.702], [2.568, 3.06, 14.096], [3.527, 9.035, 19.783], [2.286, 9.085, 23.542], [1.02, 0.095, 17.345], [8.829, 0.339, 23.905], [8.827, 7.336, 23.917], [7.535, 9.085, 23.539], [2.156, 5.832, 18.029], [10.203, 0.337, 22.438], [6.388, 3.835, 23.964], [3.538, 5.586, 21.957], [7.537, 2.088, 23.535], [3.577, 7.336, 23.912], [4.953, 0.337, 22.44], [6.39, 0.338, 23.964], [1.138, 3.835, 23.97], [3.376, 5.632, 19.819], [7.535, 5.585, 23.542], [5.346, 5.453, 12.02], [5.973, 3.888, 18.742], [1.14, 0.338, 23.965], [1.137, 7.339, 23.974], [6.387, 7.337, 23.967], [7.835, 5.599, 15.501], [4.667, 8.9, 18.091], [4.213, 0.364, 20.256], [4.949, 3.836, 22.439], [8.789, 9.083, 21.956], [4.544, 2.517, 18.295], [2.225, 7.285, 20.087], [0.815, 2.088, 22.151], [4.95, 7.334, 22.441], [8.141, 0.516, 18.765], [3.356, 9.286, 12.629], [1.987, 3.766, 16.539], [10.133, 5.664, 18.252], [4.156, 1.987, 13.546], [1.133, 1.332, 15.559], [6.855, 7.721, 16.492], [7.906, 2.197, 15.109], [6.713, 6.635, 15.35], [9.699, 1.271, 14.675], [6.986, 7.481, 14.056], [2.301, 6.467, 15.277], [10.364, 3.362, 14.976], [3.807, 8.371, 15.67], [3.432, 5.326, 16.415], [8.992, 9.298, 19.925], [2.341, 7.996, 15.367], [5.117, 8.352, 12.527], [8.134, 9.687, 17.245], [1.794, 9.422, 18.923], [8.684, 3.848, 16.11], [10.069, 0.447, 20.402], [6.838, 3.142, 17.033], [9.964, 8.964, 18.161], [1.448, 1.811, 18.623], [1.949, 8.692, 14.06]]}, "structure_after_r2SCAN": {"cell_angstrom": [10.5, 10.5, 29.0], "elements": "Si Si O O Si O O Si O Si Si Si O O O O Si Si O O O O Si O O O O O Si O Si O O O O O Si O Si O Si O O O O O O O O O Si O Si Si Si Si O Si O O O O O Si Si O O O O O O Si O Hf O Hf O O O O O O O O O Hf O Hf Hf O O O O O O Hf Hf O Hf Hf O O O O O O Hf Hf O Hf Hf Hf O O Hf O Hf O O Hf O Hf O O Hf Hf O Hf O O O O O O Hf O O O O Hf O Hf O O Sc O O O P Sc O O O O Sc Sc P O Sc O Sc O O O O O", "tags": "0110000100011010001011010101101001010110101110000001011100011110110101012221211111212112122112121111211222211121222122222222121122211122112211111111111111111111111111", "positions_angstrom": [[4.136, 7.156, 6.225], [8.419, 0.424, 11.705], [7.759, 1.611, 10.757], [8.192, 3.64, 8.543], [0.783, 10.255, 5.877], [3.46, 0.611, 8.909], [5.888, 6.121, 8.444], [4.001, 6.206, 11.382], [10.328, 5.417, 7.822], [1.398, 2.364, 6.37], [1.23, 7.497, 5.796], [6.8, 8.519, 12.514], [9.158, 9.753, 10.84], [1.045, 3.868, 5.946], [2.631, 2.742, 9.947], [9.166, 0.664, 8.742], [3.33, 0.616, 7.302], [4.938, 7.411, 8.84], [7.261, 10.084, 12.542], [4.761, 0.127, 6.762], [4.274, 0.267, 14.016], [9.889, 0.528, 16.075], [5.347, 4.935, 7.421], [3.34, 0.852, 11.623], [4.253, 4.158, 8.331], [6.798, 0.724, 16.36], [7.31, 9.97, 6.978], [1.347, 6.711, 9.806], [9.201, 8.139, 10.813], [4.71, 5.647, 6.106], [8.319, 3.046, 10.098], [0.608, 2.029, 7.751], [0.932, 1.259, 5.241], [1.055, 0.749, 10.023], [3.703, 7.352, 7.784], [3.256, 5.042, 10.59], [5.804, 9.42, 7.046], [5.177, 3.287, 10.573], [1.666, 3.398, 15.061], [8.168, 1.87, 6.596], [10.466, 1.567, 9.164], [9.794, 10.191, 6.473], [9.462, 1.036, 12.755], [5.954, 3.19, 13.005], [2.721, 6.876, 12.177], [0.265, 6.257, 5.353], [1.03, 7.616, 7.425], [5.348, 8.243, 5.978], [2.071, 10.156, 6.895], [5.714, 8.797, 8.55], [7.937, 3.423, 6.97], [9.936, 2.791, 10.112], [8.584, 0.428, 7.22], [2.616, 1.143, 10.181], [3.833, 3.778, 9.816], [1.508, 7.558, 11.196], [6.418, 3.913, 6.793], [10.377, 4.962, 6.26], [2.784, 7.264, 5.368], [4.445, 7.357, 10.336], [2.144, 9.034, 11.106], [10.46, 7.626, 11.749], [7.596, 4.169, 11.052], [0.256, 6.779, 8.59], [6.763, 2.308, 15.854], [7.727, 7.723, 11.423], [2.973, 2.084, 6.672], [9.466, 7.525, 9.308], [0.846, 8.879, 5.026], [3.205, 0.752, 16.796], [8.918, 4.305, 6.015], [6.085, 4.073, 11.693], [3.877, 0.948, 23.762], [10.497, 7.945, 22.298], [6.363, 2.696, 21.998], [9.301, 2.636, 19.499], [6.36, 6.195, 22.006], [9.894, 3.558, 17.65], [5.495, 6.226, 15.261], [5.049, 4.554, 20.212], [4.974, 6.105, 17.991], [5.121, 7.887, 20.088], [1.111, 9.694, 22.006], [5.229, 2.25, 15.359], [1.109, 6.196, 22.012], [1.101, 8.047, 18.475], [7.73, 9.059, 18.78], [2.584, 2.696, 23.39], [4.756, 10.591, 16.003], [9.125, 4.444, 23.767], [9.086, 2.701, 21.803], [1.562, 8.834, 16.449], [2.522, 4.519, 19.734], [3.839, 2.703, 21.806], [7.861, 4.045, 19.692], [10.496, 4.446, 22.295], [1.183, 4.521, 18.2], [10.173, 7.877, 20.109], [9.135, 6.019, 19.679], [6.247, 7.933, 18.306], [6.361, 9.695, 22.003], [7.443, 6.276, 18.665], [10.411, 4.445, 20.091], [3.837, 9.694, 21.81], [3.875, 4.445, 23.765], [9.083, 6.194, 21.81], [2.583, 6.194, 23.395], [3.552, 2.705, 19.555], [2.796, 3.494, 13.931], [3.812, 9.626, 19.643], [2.582, 9.694, 23.394], [1.275, 0.662, 17.222], [9.125, 0.948, 23.757], [9.124, 7.945, 23.768], [7.832, 9.694, 23.391], [2.436, 6.339, 17.912], [10.5, 0.946, 22.29], [6.684, 4.444, 23.816], [3.834, 6.194, 21.808], [7.834, 2.696, 23.387], [3.874, 7.944, 23.763], [5.249, 0.946, 22.292], [6.686, 0.947, 23.816], [1.434, 4.444, 23.822], [3.668, 6.196, 19.671], [7.832, 6.194, 23.393], [5.364, 5.547, 11.996], [6.25, 4.464, 18.561], [1.436, 0.946, 23.816], [1.434, 7.947, 23.826], [6.684, 7.946, 23.819], [7.997, 5.976, 15.476], [4.945, 9.467, 17.957], [4.511, 0.962, 20.096], [5.246, 4.445, 22.291], [9.086, 9.692, 21.808], [4.714, 3.183, 18.116], [2.533, 7.864, 19.925], [1.112, 2.697, 22.003], [5.246, 7.943, 22.292], [8.417, 1.096, 18.631], [3.476, 9.522, 12.542], [2.18, 4.276, 16.369], [10.415, 6.246, 18.13], [4.309, 2.249, 13.496], [1.375, 1.831, 15.416], [6.874, 8.077, 16.315], [8.124, 2.595, 14.977], [6.837, 6.942, 15.234], [9.938, 1.705, 14.484], [7.135, 7.713, 13.923], [2.407, 6.832, 15.178], [10.578, 3.814, 14.771], [3.957, 8.673, 15.65], [3.676, 5.795, 16.277], [9.265, 9.899, 19.784], [2.49, 8.351, 15.302], [5.196, 8.538, 12.43], [8.431, 10.252, 17.125], [2.092, 10.003, 18.788], [8.922, 4.241, 15.947], [10.359, 1.045, 20.253], [7.07, 3.542, 16.912], [10.27, 9.583, 18.059], [1.738, 2.38, 18.48], [2.098, 9.052, 14.002]]}, "run_times": ["melt and quench of 2 cells with the learned potential PET-MAD, 64 runs (166 atoms): 2,189 to 5,757 s each on 4 vCPUs (AMD EPYC, Intel Xeon).", "r²SCAN relaxation, 128 runs (166 atoms): 149 to 872 s each on 16 vCPUs (AMD EPYC, Intel Xeon).", "HSE06 single point, 4 runs (166 atoms): 520 to 951 s each on 16 vCPUs (AMD EPYC, Intel Xeon)."]}